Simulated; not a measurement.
{"formula": "Na3AlH6", "space_group": "P2_1/c", "property": "relaxed structure and formation energy", "method": {"name": "r²SCAN", "program": "dft", "known_error": "On compounds other than oxides and halides in our tests, it missed measured formation enthalpies by 0.06 eV per atom and volumes by 1.6% on average. Its competing phases and elements may have used one too. Put on one zero, their energies agreed within 0.13 meV per atom in nine of ten, but about one magnetic run in fifty ended in another state."}, "notes": ["A learned potential took the relaxation's first steps, and DFT finished it. No distortion of lower symmetry was looked for, except any that an order of spins or orbitals brings, so the crystal may be unstable against one.", "The hull is built from a list of measured and predicted phases of these elements, in the same method. Most of those were relaxed by a learned potential and then loosely by DFT, which in a few left the potential's cell as it was.", "The formation energy leaves out zero-point energy, which matters with so much hydrogen.", "A label such as Na1 counts that element's sites, in the structure's order.", "The formation energy is relative to bcc Na, fcc Al and H₂ molecules.", "The gap in r²SCAN is typically 20 to 30% too narrow, by our tests."], "structure": {"cell": {"a": 5.312, "b": 5.503, "c": 9.297, "beta": 124.8}, "sites": [["Na", "2a", 0, 0, 0], ["Na", "4e", 0.2581, 0.0482, 0.7474], ["Al", "2d", 0.5, 0, 0.5], ["H", "4e", 0.1841, 0.045, 0.283], ["H", "4e", 0.2732, 0.6699, 0.0443], ["H", "4e", 0.3994, 0.2327, 0.0612]], "relaxed_in": "r²SCAN", "before_relaxation": {"source": "a measured one, of the deuterated compound, from the Crystallography Open Database", "space_group": "P2_1/c", "cell": {"a": 5.39, "b": 5.514, "c": 9.409, "beta": 124.81}, "sites": [["Na", "2a", 0, 0, 0], ["Na", "4e", 0.254, 0.039, 0.748], ["Al", "2d", 0.5, 0, 0.5], ["H", "4e", 0.194, 0.041, 0.285], ["H", "4e", 0.278, 0.672, 0.044], ["H", "4e", 0.391, 0.234, 0.056]]}}, "values": {"formation_energy_eV_per_atom": -0.265, "energy_above_hull_meV_per_atom": 0, "cohesive_energy_eV_per_atom": 2.35, "band_gap_eV": 3.54, "gap_is_direct": true, "least_direct_gap_eV": 3.54, "density_g_per_cm3": 1.52, "volume_Å3_per_atom": 11.16, "magnetic_order": "none", "dimensions_of_bonding": 3, "is_polar": false, "nearest_neighbours_Å": {"Al–H": 1.75, "Na–H": 2.21}, "neighbours": {"Na1": "6 H (2 at 2.21, 2 at 2.24 and 2 at 2.26 Å) [NaH₆ octahedron, angles 86 to 94°]", "Na2": "8 H at 2.26 to 2.76 Å", "Al": "6 H (2 at 1.75, 2 at 1.76 and 2 at 1.77 Å) [AlH₆ octahedron]", "H1": "1 Al at 1.76 Å and 3 Na (1 at 2.24, 1 at 2.26 and 1 at 2.33 Å)", "H2": "1 Al at 1.75 Å and 4 Na (2 at 2.21 to 2.28 and 2 at 2.62 to 2.65 Å)", "H3": "1 Al at 1.77 Å and 4 Na (2 at 2.26 to 2.27 and 2 at 2.55 to 2.76 Å)"}, "shortest_distances_of_other_pairs_Å": {"Na–Na": 3.12, "Na–Al": 3.15}, "lowest_mixture_of_other_formulas": [{"formula": "Na5Al3H14", "space_group": "P4/mnc", "share_of_atoms": 0.733, "formation_energy_eV_per_atom": -0.239, "structure_is_from": "the Materials Project"}, {"formula": "NaH", "space_group": "Fm-3m", "share_of_atoms": 0.267, "formation_energy_eV_per_atom": -0.288, "structure_is_from": "the Materials Project"}], "energy_above_that_mixture_meV_per_atom": -13}, "measured": ["Measured at an unlisted temperature: a = 5.390 Å, b = 5.514 Å, c = 9.409 Å and β = 124.81° (Rönnebro et al., Journal of Alloys and Compounds 299, 101, 2000; COD 1521855). That crystal had deuterium in place of hydrogen. The relaxed volume is 2.8% smaller. In the measured cell, the relaxed fractional coordinates put every atom within 0.06 Å of its measured place.", "The measured enthalpy of formation is −0.247 eV per atom, taken here to be of the form with space group P2_1/c (quoted by Wilson-Short et al., arXiv:0911.2813, 2009).", "A measured enthalpy of formation is usually for about 298 K, and from the elements in their standard states. It includes zero-point motion and the heat that the compound and its elements take up from 0 K, which a calculated formation energy leaves out.", "Measured: density 1.45 g/cm³.", "Measured: density 1.455 g/cm³.", "Measured: formation enthalpy -238 kJ/mol.", "Measured: volume 11.48 Å³/atom (diffraction).", "Measured: volume 10.59 Å³/atom (diffraction)."], "notes_on_the_results": {"notes": ["Through its 6 H, Na1 shares faces with 2 Na, edges with 4 Na, and corners with 2 Na (Na–H–Na 105°) and 6 Al. Through its 8 H, Na2 shares faces with 1 Na and 1 Al, edges with 6 Na and 2 Al, and corners with 7 Na and 1 Al. Through its 6 H, Al shares faces with 2 Na, edges with 4 Na, and corners with 8 Na.", "Another structure of this formula, one built by analogy with a form of Li₃AlH₆, in space group R-3, lies 8 meV per atom above the crystal.", "The relaxed crystal is itself among the listed phases, one from the Materials Project, and the Materials Project or the COD lists a sample in its space group.", "No moments survive from a start with parallel spins.", "The band gap is direct, at Γ."]}, "run_times": {"relaxation_and_ground_state": ["r²SCAN single point (20 atoms, 36 k-points, spin-polarised): 11 s on 4 vCPUs (AMD EPYC).", "r²SCAN single point (20 atoms, 200 k-points): 6 s on 16 vCPUs (AMD EPYC).", "r²SCAN relaxation (20 atoms, 36 k-points, 6 steps): 6 s on 16 vCPUs (AMD EPYC).", "r²SCAN single point with band energies (20 atoms, 36 k-points, bands at 96 k-points): 8 s on 16 vCPUs (AMD EPYC).", "r²SCAN single point with band energies (20 atoms, 36 k-points, bands at 5 k-points): 5 s on 4 vCPUs (AMD EPYC).", "Together these used 6.4 vCPU-minutes."]}}